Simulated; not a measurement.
{"film": "amorphous In–Ga oxide (In:Ga = 1:2)", "defect": "one N in place of an O", "series": "N atoms in place of O in amorphous In–Ga oxide (In:Ga = 1:2), from site to site", "method": "Plane-wave PAW DFT in our DFT code, at the one k-point (¼, ¼, ¼) and at the film's own fixed lattice. r²SCAN found the structures, with the middle of a smooth cutoff at 330 eV in the searches and then at 540 eV. HSE06, DD-PBE0 and HISS are single points at those structures, at 510 eV. DD-PBE0 has 1/ε∞ = 0.284 of exact exchange, by the film's calculated ε∞, and HISS is a double range-separated hybrid. An even number of electrons was relaxed without spin, and then tested for a lower magnetic state in r²SCAN, but not in the hybrids. \"HSE06, relaxed\" is no single point, but has each structure converged again in HSE06. At each charge DFT relaxed starting structures about the site. Where a first round of those gave a form of the wanted sort, with an even number of electrons, a learned potential proposed more. The lowest form of that sort was taken, which needn't be the lowest in the cell. Where hops were searched, it then settled, step by step, into any lower minimum that it reaches with its charge kept, either over less than 0.2 eV or, if that minimum is no hop away, by a way no higher than its lowest hop. The film wasn't annealed about it. At −1 it's the ion N³⁻ at the chosen O's site, or within 2.5 Å of it. At 0 that N has one hole, and at +1 it's bonded to a neighbouring O, wherever the two then lie. A lone N with two holes, or one that is bonded to several O, wasn't searched. A single hole counts as trapped if two atoms have at least 0.45 of its spin in r²SCAN, by Hirshfeld's moments. r²SCAN tends to spread a hole, and to distort the film too little about it. It may find none where a hybrid would, and the hybrids' single points may bind one too weakly. That, or a missed form, would make the correlation energy U too low. A formation energy has the Fermi level at the same method's conduction edge, counts N from ½N₂ and O from ½O₂ at rest, and has Kumagai and Oba's correction for a charge's images. A level (q/q′) is the Fermi level at which those charges' lowest forms tie. Unless they say otherwise, levels are counted from the same method's conduction edge in the perfect cell, with its atoms at rest, so a positive one is in the band. The valence edge is that cell's highest filled level, and a level under it means that the holes would rather be in the band. Two charges' forms may lie at different places, and what is calculated from both then includes the energy of that move. The edges are from a 2×2×2 mesh through Γ. Electrons that spread over more than a quarter of the atoms are the band's, and give no value. Atoms' charges and spins, lengths and harmonic wavenumbers are r²SCAN's, the last with all but the defect's own atoms held. A free energy adds the ideal gases, those atoms' modes and an O₂'s spin states, less the chosen O's three modes for each O of the film that those atoms include or replace, and no other change in the film's vibrations or edges. To see whether the glass itself had relaxed, each of r²SCAN's forms was undone and relaxed, which can miss a gain. A form one hop away wasn't, and may include one. It's the end of a hop that was recorded, and others may end lower. In, Ga and Zn count as bonded to O, F or N within 2.65, 2.35 and 2.5 Å, and to Cl within 0.35 more. Two anions are bonded within 2.1 Å, or 2.3 with Cl. A metal's count of O leaves out an added O₂. Its bond to O is broken or made if it passes that length by 0.15 Å on both sides. Coordinates are in Å from the middle of the defect's anions, or from the O that has most of a lone hole, as are a form's distances to the chosen site and to other forms. The film's change leaves out any atom that is added or taken out, with its bonds.", "film's_making": "The film is modelled by 8 cubic, periodic and stoichiometric cells of 180 atoms, with no surface and no hydrogen of their own. A learned potential cooled each from a melt, at 10 K/ps from 1,900 to 700 K, at no pressure. r²SCAN relaxed the cells to zero pressure, though a cube keeps a shear stress of about 1 GPa, and aged them: it put a vacancy (neutral, and +2) or a proton at each O, or a hydride beside each metal atom, relaxed, undid that and relaxed again, and kept any form that was over 0.04 eV lower with no O–O or metal–metal bond. A wider search can still find lower ones. A sputtered or ALD film isn't made so, and its structure may differ.", "known_errors": "At 30 sites of ten such defects in three compositions, r²SCAN's search was repeated with up to twice the starts and other random shakes. Of their 55 forms, 51 kept their energy within 0.05 eV. The other four differed by 0.3 to 0.5 eV (20 to 35% of r²SCAN's mean gap), two each way, so a search can miss a lower form. In cells four times as large, relaxed again in r²SCAN at the lower cutoff and with no new search, 55 formation energies moved by 0.13 eV, and 39 levels by 0.12 (root mean squares; both about 9% of that gap). Those of charged added O, of two holes and of two trapped electrons moved by up to 0.5. At the same structures, 16 r²SCAN levels differed in VASP by 0.04 eV, and 47 formation energies by 0.08 (root mean squares; 3 and 6% of that gap). From each method's conduction edge, 27 two-electron levels of added O, and of N, F or Cl in an O's place, lay on average 0.60 eV higher in r²SCAN than in the RPA with G₀W₀'s edge, and 0.42 higher in HSE06 (20 and 14% of G₀W₀'s gap). DD-PBE0's and HISS's differed from the RPA's by 2 and 4% of it (root mean squares).", "lab_check": "No energy or level of this defect in an amorphous film was compared with a measurement, so those and their trends with composition are unchecked. In crystals, the enthalpies of making Zn₃N₂, GaN and InN from their metals' oxides and N₂, with O₂ given off, were compared with measured ones, at 298 K and with r²SCAN's harmonic modes. HSE06's were 8% too low (0.39 eV for each N; a root mean square), which misses our bar of 0.2 eV, DD-PBE0's 8%, r²SCAN's 6% and HISS's 3%. HSE06's changes between metals were off by 22% of the measured changes, within our bar of 50%. In crystalline ZnO, the (0/−1) level's depth under the conduction edge was compared with a measured optical threshold. HSE06's was 45% too shallow (0.95 eV), which misses our bar of 0.3 eV, r²SCAN's 72%, DD-PBE0's 30% and HISS's 27%, though a threshold can overstate a level's depth. There HSE06 puts most of the neutral form's hole on N, as is observed. The level's change between oxides is unchecked. HSE06's gap of amorphous InGaZnO₄ is 21% under measured ones, and DD-PBE0's and HISS's are 8 to 9% over.", "cell": {"atoms": "In24 Ga48 O108", "side_Å": 13.18, "film's_density_g/cm³": 5.82}, "site": "cell 8, site 115 (In2Ga), an O that was chosen at random, apart from its cell's others", "that_O_in_the_perfect_film": {"its_metals_(and_how_many_O_each_has)": "Ga at 1.78 Å (4 O), In at 2.05 Å (6 O), In at 2.12 Å (6 O)", "Bader_charge_e": -1.29, "electron's_potential_energy_over_the_mean_at_O_eV": 0.5, "atoms_within_3.5_Å_of_it_xyz": "O 0.00 0.00 0.00; Ga 0.69 1.39 0.86; In -1.82 -0.93 0.15; In 0.54 -0.99 -1.79; O -1.54 -0.68 -2.03; O -0.43 -2.71 -0.66; O -0.97 -1.80 1.96; O 2.51 -0.96 -1.09; O -0.61 2.67 1.01; O 2.21 1.95 -0.16; O 1.41 1.04 2.49; O 1.38 1.10 -2.56; Ga 0.19 -3.09 1.30; Ga 3.15 0.75 -1.23"}, "cell's_gap_eV": {"r²SCAN": 1.74, "HSE06": 2.8, "DD-PBE0": 3.84, "HISS": 3.78, "HSE06, relaxed": 2.84}, "calculated_static_permittivity_in_the_correction": 12.8, "charges": [{"charge": "+1", "starting_structures": "33, of which 2 shared their charge with a band, or had no bond to hold it", "it_is": "N bonded to an O", "bonds": ["O–N at 1.509 Å"], "its_anions": [{"atom": "O", "its_metals_(and_how_many_O_each_has)": "Ga at 1.88 Å (4 O)", "Bader_charge_e": -0.87}, {"atom": "N", "its_metals_(and_how_many_O_each_has)": "Ga at 1.90 Å (3 O), In at 2.21 Å (5 O), In at 2.22 Å (4 O)", "Bader_charge_e": -0.88}], "from_the_chosen_site_Å": 1.38, "film's_change": {"furthest_move": "O by 1.31 Å", "move_over_0.5_Å": "7 O and 1 In", "bonds_broken": "1 In–O and 3 Ga–O", "bonds_made": "3 In–O and 2 Ga–O"}, "atoms_within_3.5_Å_xyz": "O 0.04 0.37 -0.66; N -0.04 -0.37 0.66; Ga 0.47 0.81 2.06; In 0.86 -2.16 -0.30; Ga 0.25 2.21 -0.96; In -1.89 -1.44 1.24; O 2.00 1.51 1.10; Ga 3.03 0.27 0.16; O -2.93 -0.71 -0.44; O 2.66 -1.49 0.37; O 1.34 -1.68 -2.35; O -0.82 2.12 2.27; O -0.89 -3.11 0.13; Ga 1.52 0.13 -2.89; O 2.76 0.91 -1.55; O -1.37 2.93 -0.64", "its_own_atoms'_wavenumbers_cm⁻¹": [793, 692, 454, 444, 309, 209], "highest_filled_Kohn–Sham_level,_where_it's_over_the_valence_edge_and_lies_at_the_defect,_from_the_conduction_edge_eV": {"r²SCAN": -1.26, "HSE06": -2.24, "DD-PBE0": -3.25, "HISS": -3.09, "HSE06, relaxed": -2.21}, "formation_energy_eV": {"r²SCAN": 6.39, "HSE06": 6.73, "DD-PBE0": 7.28, "HISS": 7.7, "HSE06, relaxed": 6.72}, "of_which_the_images'_correction_in_r²SCAN_eV": 0.12, "to_add_for_a_free_energy_eV": {"against": "1 bar of N₂ and 0.2 bar of O₂"}}, {"charge": "0", "starting_structures": "7, of which 1 shared their charge with a band, or had no bond to hold it", "its_anions": [{"atom": "N", "its_metals_(and_how_many_O_each_has)": "Ga at 1.83 Å (3 O), In at 2.08 Å (5 O), In at 2.17 Å (5 O)", "Bader_charge_e": -1.11, "spin": 0.82}], "atoms_with_at_least_0.1_of_the_hole's_spin": [{"atom": "N", "its_metals_(and_how_many_O_each_has)": "Ga at 1.83 Å (3 O), In at 2.08 Å (5 O), In at 2.17 Å (5 O)", "Bader_charge_e": -1.11, "spin": 0.82, "is_the_defect's_own_atom": true}], "from_the_chosen_site_Å": 0.06, "film's_change": {"furthest_move": "In by 0.07 Å"}, "atoms_within_3.5_Å_xyz": "N 0.00 0.00 0.00; Ga 0.74 1.41 0.91; In -1.82 -0.99 0.19; In 0.59 -1.10 -1.77; O -1.49 -0.76 -2.03; O -0.90 -1.83 2.00; O -0.40 -2.78 -0.62; O -0.57 2.67 1.04; O 2.57 -1.00 -1.06; O 2.26 1.94 -0.13; O 1.47 1.02 2.52; O 1.45 1.08 -2.53; Ga 0.23 -3.16 1.35; Ga 3.17 0.72 -1.21; O -1.20 2.54 -2.06", "formation_energy_eV": {"r²SCAN": 4.64, "HSE06": 4.68, "DD-PBE0": 4.68, "HISS": 4.74, "HSE06, relaxed": 4.67}}, {"charge": "−1", "starting_structures": "25", "it_is": "a nitride ion", "its_anions": [{"atom": "N", "its_metals_(and_how_many_O_each_has)": "Ga at 1.83 Å (3 O), In at 2.04 Å (4 O), In at 2.08 Å (4 O)", "Bader_charge_e": -1.5}], "from_the_chosen_site_Å": 0.62, "film's_change": {"furthest_move": "O by 1.62 Å", "move_over_0.5_Å": "1 O", "bonds_broken": "2 In–O", "bonds_made": "1 Ga–O"}, "atoms_within_3.5_Å_xyz": "N 0.00 0.00 0.00; Ga 0.93 1.08 1.15; In -1.42 -1.16 0.89; In 0.93 -1.42 -1.20; O -0.29 2.45 1.50; O -0.19 -2.95 0.15; O -0.91 2.31 -1.74; O 2.55 1.72 0.28; O 1.96 1.07 -2.17; O 2.91 -1.14 -0.59; O -0.72 -2.31 -2.19; O -0.55 -1.95 2.63; Ga 0.82 2.51 -2.09; O 1.68 0.76 2.83", "its_own_atoms'_wavenumbers_cm⁻¹": [772, 605, 314], "highest_filled_Kohn–Sham_level,_where_it's_over_the_valence_edge_and_lies_at_the_defect,_from_the_conduction_edge_eV": {"r²SCAN": -0.39, "HSE06": -1.27, "DD-PBE0": -2.26, "HISS": -2.03, "HSE06, relaxed": -1.33}, "formation_energy_eV": {"r²SCAN": 4.46, "HSE06": 4.28, "DD-PBE0": 3.89, "HISS": 4.21, "HSE06, relaxed": 4.24}, "of_which_the_images'_correction_in_r²SCAN_eV": 0.12, "to_add_for_a_free_energy_eV": {"against": "1 bar of N₂ and 0.2 bar of O₂", "100 °C": -0.06}}], "between_the_charges'_forms_in_r²SCAN_Å": {"+1 and 0": 1.4, "+1 and −1": 1.0, "0 and −1": 0.6}, "levels_from_the_conduction_edge_eV": {"(+1/−1)": {"r²SCAN": -0.96, "HSE06": -1.22, "DD-PBE0": -1.7, "HISS": -1.75, "HSE06, relaxed": -1.24}, "(+1/0)": {"r²SCAN": -1.75, "HSE06": -2.05, "DD-PBE0": -2.61, "HISS": -2.95, "HSE06, relaxed": -2.05}, "(0/−1)": {"r²SCAN": -0.17, "HSE06": -0.4, "DD-PBE0": -0.79, "HISS": -0.54, "HSE06, relaxed": -0.44}}, "those_levels_over_the_valence_edge_eV": {"(+1/−1)": {"r²SCAN": 0.78, "HSE06": 1.58, "DD-PBE0": 2.15, "HISS": 2.04, "HSE06, relaxed": 1.6}, "(+1/0)": {"r²SCAN": -0.01, "HSE06": 0.75, "DD-PBE0": 1.24, "HISS": 0.83, "HSE06, relaxed": 0.79}, "(0/−1)": {"r²SCAN": 1.57, "HSE06": 2.41, "DD-PBE0": 3.06, "HISS": 3.24, "HSE06, relaxed": 2.41}}, "correlation_energy_U,_the_second_electron's_level_less_the_first's_eV": {"r²SCAN": 1.58, "HSE06": 1.65, "DD-PBE0": 1.82, "HISS": 2.42, "HSE06, relaxed": 1.61}, "stablest_of_these_charges_at_the_conduction_edge,_before_any_hop": {"r²SCAN": "−1", "HSE06": "−1", "DD-PBE0": "−1", "HISS": "−1", "HSE06, relaxed": "−1"}, "those_methods_agree_on_it": true, "formation_energy_of_this_site's_bare_vacancy,_before_any_settling_elsewhere,_by_charge_eV": {"+2": {"r²SCAN": 4.66, "HSE06": 4.9, "DD-PBE0": 5.83, "HISS": 6.01, "HSE06, relaxed": 4.96}, "0": {"r²SCAN": 3.49, "HSE06": 3.31, "DD-PBE0": 3.41, "HISS": 3.83, "HSE06, relaxed": 3.3}}, "energy_of_filling_it_from_½N₂,_with_electrons_at_the_conduction_edge_eV": {"from charge 0 to −1": {"r²SCAN": 0.98, "HSE06": 0.96, "DD-PBE0": 0.48, "HISS": 0.38, "HSE06, relaxed": 0.94}, "from charge +2 to −1": {"r²SCAN": -0.2, "HSE06": -0.62, "DD-PBE0": -1.94, "HISS": -1.8, "HSE06, relaxed": -0.72}}, "notes": ["At charge +1, the film doesn't go back once the defect is undone, but in r²SCAN stays 0.22 eV over where it began.", "In r²SCAN the level (+1/0) is under the valence edge, so that charge's holes would rather be in the band."], "note_on_the_runs": "A run of rough relaxations has up to four, with the time of all and the steps of the longest.", "run_times": ["rough r²SCAN relaxations of a search, in our DFT code, 38 runs (180 atoms): 88 to 3,684 s each on 4 vCPUs (AMD EPYC, Intel Xeon).", "relaxations with a learned potential, and not DFT, 2 runs (180 atoms): 6 to 7 s each on one shared H100.", "r²SCAN relaxation and single point, in our DFT code, 5 runs (180 atoms): 244 to 375 s each on 8 vCPUs (AMD EPYC).", "single points in HSE06, DD-PBE0, HISS, with the search for lower states, in our DFT code, 3 runs (180 atoms): 40 to 93 s each on one H100.", "HSE06 relaxation and single point, in our DFT code, 3 runs (180 atoms): 22 to 49 s each on one H100.", "r²SCAN force constants by finite differences, in our DFT code, 3 runs (180 atoms): 197 to 482 s each on 8 vCPUs (AMD EPYC).", "the molecule N₂ in each method, with its modes, in our DFT code (2 atoms): 132 s on 8 vCPUs (AMD EPYC).", "the molecule O₂ in each method, in our DFT code (2 atoms): 44 s on one H200.", "rough r²SCAN relaxations of a search, in our DFT code (180 atoms): 70 s on 8 vCPUs (AMD EPYC).", "single points in HSE06, DD-PBE0, HISS, with the search for lower states, in our DFT code (180 atoms): 38 s on one H200.", "HSE06 relaxation and single point, in our DFT code (180 atoms): 19 s on one H200.", "single points in r²SCAN, HSE06, DD-PBE0, HISS, with the search for lower states, in our DFT code (180 atoms): 131 s on one H200.", "single points in HSE06, with the search for lower states, in our DFT code (180 atoms): 2,797 s on 32 vCPUs (Intel Xeon)."]}